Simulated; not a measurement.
{"material": "amorphous SiO₂/largely crystalline HfO₂ with an oxide layer of 50% Ca and 50% Mg", "family": "dipole layers between amorphous silica and largely crystalline hafnia", "design": {"dopant": "Mg", "codopant": "Ca", "share": 50}, "added_cations_1e14_per_cm2": {"Ca": 3.63, "Mg": 3.63}, "method": "Learned potentials made this structure. NEP89 quenched the two films, and PET-MAD relaxed them, and then, with every mass set to 25 u, melted the middle of the stack at 5000 K, held it at 3200 K for 4.5 ps, cooled it to 1400 K in 9 ps and then to 100 K, and relaxed it. r²SCAN at 500 eV (PAW, Γ point, dipole correction) then relaxed it for up to 12 steps, towards 0.12 eV/Å. Atoms tagged 0 stayed where the potentials put them, and those tagged 2 moved as one body. The undoped stacks' and crystalline oxides' values were calculated beforehand in the DFT code, with the same PAW files. A threshold shift is the vacuum step of a blank, which is the same stack with a layer of HfO₂, less this stack's.", "check_against_measurements": "This method missed its check: for six elements, differences between mean shifts were 0.32 V off, where 0.25 was allowed and predicting no change gives 0.44. That supports a large change's direction, and not its size. The other quantities are unchecked. No measured shift was compared for Ca.", "limits": "There is no silicon channel, gate metal or fixed charge, and the layer was put at the interface by hand. The potentials have no explicit long-range electrostatics. PET-MAD's energies favour large dipoles more than r²SCAN's do, so it probably exaggerates differences between layers. The slab's free faces can set its gap. The melt's height is fixed by an assumed volume for each oxide, which the added thickness mostly repeats.", "note": "This is one small glass. Its step scatters from glass to glass by 0.6 to 1.2 V, depending on the layer, so only the mean of many is a prediction. A state's shares are as the DFT code divides it among the atoms, and another division would give other shares.", "zero_of_the_shifts": "The blank only adds HfO₂ to HfO₂, which should shift nothing, yet its vacuum step lies 0.26 ± 0.05 V from that of the stack with no layer, for an unknown cause. So the zero of these shifts is unsure by about that much, and those from the blank were mostly more negative than the measured ones.", "threshold_shift_of_all_cells_V": {"mean": -0.598, "standard_error": 0.076, "cells": 128, "mean_from_the_stack_with_no_layer": -0.333}, "r2SCAN": {"vacuum_step_hafnia_less_silica_eV": -1.823, "slab_gap_eV": 3.973, "highest_filled_state_shares": {"Si": 0.02, "O": 0.95, "Hf": 0.01, "Ca": 0.01, "Mg": 0.01}, "lowest_empty_state_shares": {"Si": 0.0, "O": 0.39, "Hf": 0.6, "Ca": 0.0, "Mg": 0.0}, "threshold_shift_V": -0.198, "largest_force_left_eV_per_angstrom": 1.612, "dopants": {"Ca": {"effective_coordination_number": 5.48, "oxygen_bond_angstrom": 2.394, "share_of_its_oxygens_on_Si": 0.43, "share_of_its_oxygens_on_Hf": 0.71}, "Mg": {"effective_coordination_number": 4.85, "oxygen_bond_angstrom": 2.07, "share_of_its_oxygens_on_Si": 0.6, "share_of_its_oxygens_on_Hf": 0.55}}, "Si_O_Si_bridges": 42, "oxygens_on_one_Si": 13, "O_O_bonds": 0}, "structure_from_the_learned_potentials": {"cell_angstrom": [10.5, 10.5, 28.0], "elements": "Si O O Si O O Si O O O O O O O O O O O Si Si O Si O O O O Si Si O O Si O O Si Si O Si O Si Si O O O O Si Si O O O O O O O Si Si O O O Si Si Si O O Si O O O Si O O O Si O Hf Hf O Hf O O O Hf O O Hf O O O O O O Hf Hf Hf O O O O Hf O Hf Hf O O Hf Hf O O Hf O Hf Hf O Hf O Hf O Hf O O O O O Hf O O Hf O O O Hf O O O O O O O O O O O Hf O Hf O O O Ca O O Mg Ca Mg Ca O Mg O O Ca Mg", "tags": "1101100101110010011011110110010001000101000001111001001000110110100010101112221221122122211212112222111212211222211211112211221211212112212211121111111111111111", "positions_angstrom": [[1.911, 1.924, 12.812], [3.464, 6.87, 9.492], [6.627, 9.704, 5.254], [7.924, 9.871, 11.908], [5.336, 7.237, 13.95], [6.718, 4.893, 7.448], [4.509, 2.993, 8.161], [5.872, 2.929, 9.032], [7.6, 8.615, 7.546], [6.86, 0.236, 12.792], [4.928, 4.803, 13.678], [7.497, 9.589, 10.335], [5.556, 5.339, 5.111], [1.045, 4.351, 5.772], [3.86, 9.565, 9.635], [8.348, 3.036, 8.111], [1.243, 9.675, 5.385], [7.503, 4.743, 10.005], [0.882, 4.756, 12.063], [0.204, 8.68, 6.162], [3.424, 8.092, 11.798], [6.924, 0.853, 14.339], [1.305, 0.716, 11.858], [1.437, 8.274, 10.108], [4.457, 6.346, 7.231], [8.373, 8.584, 12.777], [3.067, 8.246, 10.239], [7.862, 9.688, 6.331], [9.864, 2.401, 6.074], [0.46, 4.661, 10.484], [4.021, 10.445, 8.271], [7.293, 3.114, 5.663], [2.915, 6.08, 5.138], [0.908, 3.225, 9.756], [3.371, 5.82, 8.293], [4.822, 3.277, 6.582], [7.117, 3.914, 8.692], [9.276, 7.876, 9.551], [1.555, 5.878, 6.027], [6.503, 5.83, 10.717], [3.652, 4.265, 8.711], [3.831, 10.454, 5.15], [1.917, 5.953, 7.609], [3.85, 1.557, 8.36], [6.113, 4.17, 6.109], [10.435, 0.816, 10.98], [6.716, 7.184, 9.79], [5.042, 5.274, 10.937], [3.47, 2.359, 12.719], [1.891, 1.73, 6.003], [5.171, 9.845, 7.289], [2.293, 2.84, 10.413], [8.015, 0.734, 6.82], [0.844, 2.901, 6.508], [6.175, 5.834, 13.707], [9.223, 9.119, 5.653], [2.683, 10.059, 7.435], [0.941, 3.118, 8.121], [0.124, 8.765, 9.329], [7.727, 8.34, 9.236], [2.395, 0.167, 5.949], [0.944, 3.282, 12.801], [0.079, 1.783, 16.833], [8.362, 2.306, 6.641], [10.368, 10.269, 9.789], [4.749, 7.971, 5.232], [0.517, 7.113, 5.77], [4.431, 6.442, 5.616], [7.074, 6.035, 12.274], [0.293, 8.938, 7.769], [10.213, 2.241, 10.304], [5.069, 9.499, 5.69], [10.118, 0.372, 19.179], [6.334, 2.294, 18.72], [0.558, 6.029, 15.096], [3.716, 9.129, 21.07], [4.833, 7.38, 21.358], [6.198, 0.377, 22.831], [4.985, 7.38, 19.232], [3.714, 5.634, 21.07], [4.831, 0.379, 21.356], [2.445, 5.269, 12.154], [2.763, 5.743, 18.279], [7.497, 9.123, 22.459], [3.716, 2.131, 21.068], [9.666, 7.53, 14.923], [8.966, 5.626, 21.07], [6.242, 2.123, 20.872], [8.641, 0.373, 22.881], [10.366, 3.856, 19.274], [0.837, 5.543, 18.704], [2.248, 9.127, 22.463], [1.292, 2.941, 15.591], [3.392, 3.881, 22.882], [7.81, 1.568, 17.656], [4.979, 3.964, 19.266], [8.641, 3.872, 22.88], [4.83, 3.882, 21.356], [8.646, 7.375, 22.887], [7.493, 2.122, 22.457], [3.74, 4.004, 17.122], [9.274, 0.339, 12.022], [5.054, 2.434, 17.279], [2.245, 2.129, 22.458], [3.473, 6.69, 13.163], [0.949, 3.88, 22.832], [8.967, 9.123, 21.069], [1.104, 9.346, 18.689], [2.103, 7.262, 14.39], [10.085, 7.375, 21.362], [10.081, 3.874, 21.357], [0.996, 9.118, 20.879], [7.496, 5.624, 22.459], [2.216, 0.572, 18.575], [6.429, 8.936, 18.664], [3.397, 7.382, 22.889], [0.841, 2.021, 18.759], [8.436, 0.339, 14.976], [5.131, 5.597, 17.041], [5.53, 0.299, 19.04], [6.244, 9.121, 20.875], [6.204, 7.375, 22.832], [3.914, 7.239, 17.546], [10.463, 5.738, 12.97], [6.199, 3.878, 22.83], [2.245, 5.63, 22.462], [1.936, 3.354, 17.747], [0.992, 2.123, 20.874], [7.43, 4.05, 18.157], [9.094, 0.333, 16.927], [6.243, 5.625, 20.874], [3.376, 2.666, 15.593], [0.994, 5.623, 20.876], [10.408, 6.063, 17.052], [5.779, 0.085, 15.174], [3.391, 0.381, 22.881], [8.965, 2.122, 21.066], [0.064, 7.435, 19.218], [0.954, 7.374, 22.837], [0.95, 0.379, 22.832], [7.876, 9.244, 17.313], [6.372, 5.538, 18.749], [7.568, 7.123, 18.576], [10.081, 0.374, 21.357], [1.434, 1.342, 14.296], [6.696, 2.447, 14.421], [10.223, 4.117, 15.206], [4.156, 0.389, 16.871], [10.469, 9.309, 17.05], [2.245, 4.888, 15.685], [9.272, 7.654, 17.453], [10.302, 9.525, 13.965], [4.715, 2.867, 14.142], [6.765, 8.555, 15.229], [7.414, 5.735, 14.722], [3.679, 3.889, 11.271], [2.557, 8.599, 17.592], [5.28, 8.666, 17.028], [8.056, 3.786, 15.867], [8.752, 6.708, 13.284]]}, "structure_after_r2SCAN": {"cell_angstrom": [10.5, 10.5, 28.0], "elements": "Si O O Si O O Si O O O O O O O O O O O Si Si O Si O O O O Si Si O O Si O O Si Si O Si O Si Si O O O O Si Si O O O O O O O Si Si O O O Si Si Si O O Si O O O Si O O O Si O Hf Hf O Hf O O O Hf O O Hf O O O O O O Hf Hf Hf O O O O Hf O Hf Hf O O Hf Hf O O Hf O Hf Hf O Hf O Hf O Hf O O O O O Hf O O Hf O O O Hf O O O O O O O O O O O Hf O Hf O O O Ca O O Mg Ca Mg Ca O Mg O O Ca Mg", "tags": "1101100101110010011011110110010001000101000001111001001000110110100010101112221221122122211212112222111212211222211211112211221211212112212211121111111111111111", "positions_angstrom": [[1.968, 2.392, 12.306], [3.356, 6.922, 9.459], [6.627, 9.704, 5.254], [7.684, 10.334, 11.58], [5.361, 7.732, 13.603], [6.718, 4.893, 7.448], [4.509, 2.993, 8.161], [5.86, 2.954, 9.048], [7.6, 8.615, 7.546], [6.882, 1.105, 12.202], [5.016, 5.325, 13.671], [7.33, 9.944, 10.013], [5.556, 5.339, 5.111], [1.045, 4.351, 5.772], [3.885, 9.592, 9.639], [8.348, 3.036, 8.111], [1.243, 9.675, 5.385], [7.606, 4.813, 9.927], [0.973, 5.288, 11.761], [0.204, 8.68, 6.162], [3.414, 8.151, 11.806], [7.003, 1.869, 13.688], [1.236, 0.937, 11.703], [1.421, 8.516, 10.17], [4.457, 6.346, 7.231], [7.59, 9.067, 12.558], [3.05, 8.302, 10.267], [7.862, 9.688, 6.331], [9.864, 2.401, 6.074], [0.502, 4.974, 10.206], [4.021, 10.445, 8.271], [7.293, 3.114, 5.663], [2.915, 6.08, 5.138], [0.786, 3.444, 9.7], [3.371, 5.82, 8.293], [4.822, 3.277, 6.582], [7.117, 3.914, 8.692], [9.264, 8.249, 9.736], [1.555, 5.878, 6.027], [6.632, 5.944, 10.614], [3.652, 4.265, 8.711], [3.831, 10.454, 5.15], [1.917, 5.953, 7.609], [3.85, 1.557, 8.36], [6.113, 4.17, 6.109], [10.409, 1.007, 10.766], [6.814, 7.318, 9.74], [5.177, 5.391, 10.721], [3.535, 2.819, 12.506], [1.891, 1.73, 6.003], [5.171, 9.845, 7.289], [2.136, 3.044, 10.515], [8.015, 0.734, 6.82], [0.844, 2.901, 6.508], [6.294, 6.367, 13.585], [9.223, 9.119, 5.653], [2.683, 10.059, 7.435], [0.941, 3.118, 8.121], [0.155, 9.006, 9.328], [7.715, 8.543, 9.208], [2.395, 0.167, 5.949], [0.915, 3.802, 12.567], [-0.152, 2.719, 16.083], [8.362, 2.306, 6.641], [10.502, 10.609, 9.465], [4.749, 7.971, 5.232], [0.517, 7.113, 5.77], [4.431, 6.442, 5.616], [7.182, 6.246, 12.14], [0.293, 8.938, 7.769], [10.111, 2.508, 10.304], [5.069, 9.499, 5.69], [9.821, 1.38, 18.4], [6.132, 3.321, 17.977], [0.596, 6.9, 14.629], [3.394, 10.145, 20.312], [4.512, 8.397, 20.601], [5.876, 1.394, 22.074], [4.682, 8.375, 18.423], [3.393, 6.65, 20.313], [4.509, 1.396, 20.598], [2.562, 5.618, 11.834], [2.465, 6.832, 17.326], [7.175, 10.139, 21.702], [3.394, 3.148, 20.311], [9.992, 8.421, 14.051], [8.644, 6.643, 20.313], [5.921, 3.14, 20.115], [8.319, 1.39, 22.124], [10.053, 4.868, 18.527], [0.643, 6.519, 18.025], [1.926, 10.144, 21.706], [1.187, 3.692, 14.79], [3.07, 4.898, 22.125], [7.692, 2.622, 17.037], [4.59, 4.923, 18.46], [8.319, 4.888, 22.123], [4.509, 4.899, 20.599], [8.324, 8.392, 22.13], [7.172, 3.139, 21.7], [3.581, 4.947, 16.434], [9.278, 0.35, 11.708], [5.135, 3.564, 16.334], [1.924, 3.146, 21.701], [3.514, 6.822, 13.29], [0.628, 4.896, 22.075], [8.646, 10.139, 20.312], [0.868, 10.364, 18.014], [2.528, 8.121, 14.6], [9.763, 8.391, 20.604], [9.759, 4.891, 20.6], [0.675, 10.135, 20.122], [7.174, 6.64, 21.702], [1.938, 1.664, 17.957], [6.048, 9.892, 17.911], [3.076, 8.398, 22.132], [0.566, 3.086, 17.99], [8.371, 1.206, 14.39], [4.876, 6.584, 16.298], [5.218, 1.328, 18.285], [5.922, 10.138, 20.118], [5.882, 8.392, 22.075], [3.551, 8.271, 16.426], [10.616, 6.412, 12.512], [5.878, 4.894, 22.073], [1.924, 6.647, 21.705], [1.655, 4.499, 17.056], [0.671, 3.14, 20.117], [7.189, 5.086, 17.699], [8.88, 1.246, 16.391], [5.922, 6.642, 20.117], [3.109, 3.265, 15.25], [0.672, 6.64, 20.119], [10.216, 7.087, 16.399], [5.657, 1.372, 14.474], [3.07, 1.398, 22.124], [8.643, 3.139, 20.309], [-0.204, 8.454, 18.5], [0.632, 8.391, 22.08], [0.628, 1.396, 22.074], [7.607, 10.201, 16.639], [6.022, 6.605, 18.009], [7.275, 8.129, 17.911], [9.76, 1.39, 20.6], [1.424, 1.909, 13.873], [6.99, 3.455, 13.776], [10.221, 5.09, 14.746], [3.778, 1.378, 16.31], [10.286, 10.224, 16.319], [2.38, 5.604, 14.563], [8.985, 8.602, 16.881], [10.568, 10.544, 13.781], [4.801, 3.264, 14.04], [6.402, 9.642, 14.427], [7.525, 6.549, 14.592], [3.768, 4.177, 11.052], [2.473, 9.792, 17.112], [5.004, 9.718, 16.216], [8.18, 4.562, 15.563], [8.76, 7.422, 12.876]]}, "run_times": ["melt and quench of 2 cells with the learned potential PET-MAD, 64 runs (160 atoms): 2,110 to 10,808 s each on 4 vCPUs (AMD EPYC, Intel Xeon).", "r²SCAN relaxation, 128 runs (160 atoms): 82 to 822 s each on 16 vCPUs (AMD EPYC, Intel Xeon).", "HSE06 single point, 4 runs (160 atoms): 378 to 899 s each on 16 vCPUs (AMD EPYC, Intel Xeon)."]}